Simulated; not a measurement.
{"formula": "Pd2PtI6", "space_group": "C2/m", "property": "electric field gradients and quadrupole couplings", "method": {"name": "r²SCAN+rVV10", "program": "dft", "known_error": "In our tests on 74 crystals, 83 quadrupole couplings of various elements lay typically 10% from the measured ones, and within 25% four times in five, though small ones can be far off."}, "notes": ["The gradients are for atoms at rest. Vzz is the tensor's principal value of largest size. A coupling is the size of eQVzz/h, for the isotope's tabulated quadrupole moment Q (Stone, IAEA, INDC(NDS)-0833, 2021). A site's number counts its element's sites in the structure's order.", "Spin–orbit coupling is left out, which can move the gradients at and beside Pt and I. In our tests it moved some heavy elements' by next to nothing, and Bi's in Bi₂Se₃ by over half."], "caution": "Some of these results are doubtful; see the notes after them.", "structure": {"cell": {"a": 16.398, "b": 7.893, "c": 4.572, "beta": 100.34}, "sites": [["Pd", "4e", 0.25, 0.25, 0], ["Pt", "2a", 0, 0, 0], ["I", "4i", 0.2479, 0, 0.3808], ["I", "8j", 0.0882, 0.2437, 0.8253]], "relaxed_in": "r²SCAN+rVV10", "starting_structure": "a calculated one from the Alexandria database"}, "values": {"sites": {"Pd": {"Vzz_1e21_V_per_m2": null}, "Pt": {"Vzz_1e21_V_per_m2": null}, "I1": {"Vzz_1e21_V_per_m2": -66.7, "asymmetry": 0.2, "Vzz_axis": "at 90° to its shortest bond (to Pd)", "isotope": "127I", "quadrupole_coupling_size_MHz": 1110, "highest_NQR_line_MHz": 330}, "I2": {"Vzz_1e21_V_per_m2": -61.4, "asymmetry": 0.84, "Vzz_axis": "at 89° to its shortest bond (to Pt)", "isotope": "127I", "quadrupole_coupling_size_MHz": 1022, "highest_NQR_line_MHz": 278}}}, "ground_state": {"method": "r²SCAN+rVV10", "program": "dft", "energy_above_hull_meV_per_atom": 49, "magnetic_order": "none"}, "notes_on_the_results": {"notes": ["In 10²¹ V/m², Vzz comes out as −10.4 (asymmetry 0.29) at Pd and −10.5 (asymmetry 0.29) at Pt. That isn't given as a value, since it's what is left of large parts that cancel, on which our codes have disagreed.", "By Löwdin's projections, I1's p orbital along the axis of Vzz holds 1.96 electrons, and the two across it 1.58 each on average; I2's p orbital along the axis of Vzz holds 1.96 electrons, and the two across it 1.56 each on average. These counts move charge from anions to cations, so they compare only between sites with like neighbours, and to about 0.03 electron. In our tests such counts followed large changes of a gradient, but not always those of about 10%.", "Where the asymmetry is near 1, Vzz's sign and axis say little.", "The remaining notes are on the crystal's structure and ground state.", "The crystal's relaxation moved far from the starting structure.", "In r²SCAN+rVV10, a gap as narrow as this crystal's is often half the real one, or less."]}, "run_times": {"this_property": ["r²SCAN+rVV10 single point with electric field gradients (9 atoms, 135 k-points): 44 s on 4 vCPUs (Intel Xeon).", "r²SCAN+rVV10 single point (9 atoms, 135 k-points): 43 s on 4 vCPUs (Intel Xeon).", "Together these used 5.8 vCPU-minutes."]}}